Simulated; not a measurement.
{"step": "BC* → B* + C*", "face": "δ-Ni₂Si(100)", "about": "Part of a survey of atoms and small clusters of C, B, Si and P, some with N or O, which a precursor or co-reactant might leave in the thermal atomic layer deposition of Ni2Si on itself. The slab was cut from the crystal at rev-vdW-DF2's lattice (a = 5.016, b = 3.715, c = 7.040 Å), and is 6.9 Å thick, with its lowest 44% of atoms held and Ni outermost. In rev-vdW-DF2 it had the lowest surface energy, by only 1 to 3%, of 57 endings of 9 low-index faces that aren't polar, each in its smallest cell, at chemical potentials midway between those of the film's equilibria with its two neighbouring solids. In rev-vdW-DF2's tests of this slab with Cl, CO and an adatom, a finer k-mesh than the energies' moved an energy of adsorption by up to 0.007 eV (0.5%), a wider cell (where the site was the same) by 0.009 eV (0.7%), and more held layers by 0.07 eV (5.0%), where the percentages are of those energies' mean size. The film is taken to be this form of the crystal, though it may grow in another, or be amorphous.", "method": "Plane-wave PAW DFT in our DFT code. rev-vdW-DF2 made the structures and vibrations, from starts that learned potentials proposed, and r²SCAN+rVV10, optB88-vdW and RPBE are single points on those structures. optB88-vdW is close kin to rev-vdW-DF2, so their agreement shows little, and RPBE has no dispersion, so it binds large fragments too weakly. A star marks what is adsorbed. Each fragment is alone in its cell on a clean face, where a film that grows is crowded and rough. Energies are electronic, with no zero-point energy unless they say so. The slab is Ni48Si24, with its lowest 32 atoms held, in a cell of 1.05 nm² by 20 Å, with a dipole correction. Its k-mesh is 2×2 shifted for structures and 3×3 for energies, which are extrapolated from a Gaussian smearing of 0.2 eV. Each energy had a search for lower electronic states. rev-vdW-DF2's also tested for a magnet, and the other methods have spin only where it found one. Wavenumbers are with the slab held still, so by the reduced mass the stretch of a bond to one of its atoms is too low, by up to about half where that atom is much the lighter. Reactants and products are each at their lowest found, and apart, from runs that aren't among those timed here. Atoms count as bonded within 1.22 times the sum of their covalent radii plus 0.1 Å, and hollows of different stacking aren't told apart.", "search": "The learned potential PET-MAD began 18 scans and 40 guesses with the bonds half made, and refined the lowest, which it also tried at 24 other places. Another learned potential climbed from 32 copies of the lowest tops. DFT tried 3 of the lowest paths, and a lower one may exist. Moves between sites and conformers are taken to be faster than the step. One calculator jumped between all these structures, which is the likely cause of any warning on its trajectory's energy.", "known_errors": ["Against 15 barriers of small molecules on Ru, Rh, Ir and NiAl, derived from measurements (three are those of functionals that match molecular beams, one of them RPBE), the mean absolute error was 0.41 eV (46% of the mean size) in rev-vdW-DF2, 0.50 (55%) in r²SCAN+rVV10, 0.35 (39%) in optB88-vdW and 0.16 (18%) in RPBE. On average rev-vdW-DF2 put the 7 from the gas 0.56 eV (77%) too low, the 5 splittings on the surface 0.29 eV (31%) too low and the 3 recombinations 0.28 eV (22%) too high. In rev-vdW-DF2, 29 differences between them of over 0.2 eV (0.87 on average) were 58% off, and 86% had the right sign. So rev-vdW-DF2 missed our pass mark (0.2 eV and 25%, with differences under 50% off and 85% right in sign). RPBE met it. Trends between faces are barely tested. No measured case had a halogen, a precursor or a large ligand, or was on Mo or a silicide.", "No measured case had B, Si, P, a bare cluster or a C–C scission, and the error in an energy of formation grows with each atom.", "A random 162 steps were searched again on PET-MAD alone, about three times as hard and from another seed. In rev-vdW-DF2 its top was over 0.1 eV lower (about 14% of a typical barrier) in 24, and that much higher in 11. Only 10 of the lower ones were converged saddles that lead to the products, and those were at most 0.5 eV lower.", "As a test of the program alone, VASP made r²SCAN+rVV10 single points on the same structures for 1099 steps of smaller fragments without spin. Its barriers differed from our DFT code's by a mean 0.004 eV (0.6% of their mean size), and by at most 0.03."], "outcome": "The top is a saddle that was converged on DFT's forces, with a negative curvature along its mode. DFT relaxations from its two sides gave the structures before and after it. Those could stop at 0.05 eV/Å, so either may be a shelf and no true minimum.", "top_above_the_reactants_eV": {"rev-vdW-DF2": 1.32, "r²SCAN+rVV10": 1.49, "optB88-vdW": 1.39, "RPBE": 1.06, "range": "0.43 eV, 33% of their mean size (0.17 eV without RPBE)"}, "reaction_energy_eV": {"rev-vdW-DF2": 0.64, "r²SCAN+rVV10": 0.56, "optB88-vdW": 0.72, "RPBE": 0.56, "range": "0.16 eV, 26% of their mean size (0.16 eV without RPBE)", "signs": "agree"}, "rates": {"about": "By transition-state theory, at kT/h over the highest in free energy of the top and the two sides, with no tunnelling, diffusion or count of equivalent paths. Where two fragments meet, a constant is per site, and is to be multiplied by both coverages. The adsorbate's atoms vibrate harmonically on a rigid slab, with imaginary modes and those under 50 cm⁻¹ raised to that, which understates the entropy of what is loosely bound.", "°C": [200, 300, 400], "forward": {"rev-vdW-DF2_zero_point_change_to_the_top_eV": -0.06, "rev-vdW-DF2_prefactor_over_the_top_at_300_°C_per_s": "7.8e+12", "log10_rate_constant_per_s": {"rev-vdW-DF2": [-0.5, 1.9, 3.6], "r²SCAN+rVV10": [-2.4, 0.3, 2.2], "optB88-vdW": [-1.3, 1.2, 3.0], "RPBE": [2.2, 4.1, 5.5], "range": [4.6, 3.8, 3.3], "range_without_RPBE": [1.9, 1.6, 1.4]}}, "backward": {"rev-vdW-DF2_zero_point_change_to_the_top_eV": -0.04, "rev-vdW-DF2_prefactor_over_the_top_at_300_°C_per_s": "8.4e+12", "log10_rate_constant_per_s": {"rev-vdW-DF2": [6.1, 7.3, 8.2], "r²SCAN+rVV10": [3.3, 5.0, 6.3], "optB88-vdW": [6.1, 7.3, 8.2], "RPBE": [7.9, 8.8, 9.5], "range": [4.6, 3.8, 3.2], "range_without_RPBE": [2.8, 2.3, 1.9]}}}, "in_rev-vdW-DF2": {"apart": {"BC*": "B to 3 Ni and 2 Si; C to 3 Ni and 1 Si", "B*": "B to 3 Ni and 3 Si", "C*": "C to 3 Ni and 1 Si"}, "along_the_path": {"before": {"eV_against_the_top_on_the_structures_mesh": -1.37, "parting_B1–C2_Å": 1.46, "bonded": "B to 3 Ni and 2 Si; C to 3 Ni and 1 Si"}, "top": {"eV_against_the_top_on_the_structures_mesh": 0.0, "parting_B1–C2_Å": 2.1, "bonded": "B to 4 Ni and 2 Si; C to 2 Ni and 1 Si"}, "after": {"eV_against_the_top_on_the_structures_mesh": -0.84, "parting_B1–C2_Å": 3.09, "bonded": "B to 4 Ni and 2 Si; C to 4 Ni and 1 Si"}}, "at_the_top": {"bonds_to_the_slab_Å": {"B1–Ni(s)": [1.98, 2.09, 2.09, 2.19], "B1–Si(s)": [2.2, 2.2], "C2–Ni(s)": [1.89, 1.89], "C2–Si(s)": [1.96]}, "bader_charge_e": -1.36, "bader_charges_e": {"B1": -0.29, "C2": -1.07}, "work_function_eV": {"clean": 4.95, "with_it": 5.05}, "d_band_centre_of_the_bonded_atoms_when_clean_eV": -1.71, "largest_move_of_a_slab_atom_Å": 0.75, "wavenumbers_cm-1": "213i 318 475 491 499 531", "structure_Å": "B1 0.00 0.00 -0.11; C2 -1.40 -1.47 0.43; Ni(s) -0.29 -0.31 -2.04; Ni(s) 1.34 1.42 -1.11; Si(s) -0.80 2.02 -0.45; Si(s) 2.06 -0.69 -0.45; Ni(s) -2.08 0.15 -0.24; Ni(s) 0.26 -2.07 -0.25; Si(s) -1.92 -2.02 -1.38"}}, "run_times": ["a search for a fragment's poses with the learned potential PET-MAD (74 atoms): 133 s on 16 vCPUs (Intel Xeon).", "a search for a step's saddles with the learned potential PET-MAD (74 atoms): 639 s on 16 vCPUs (Intel Xeon).", "rev-vdW-DF2 search for a saddle and its ends in our DFT code, with the learned potential PET-MAD choosing the steps, 2 runs (74 atoms): 531 to 556 s each on 16 vCPUs (AMD EPYC, Intel Xeon).", "rev-vdW-DF2 relaxation of a slab in our DFT code (72 atoms): 23 s on 16 vCPUs (AMD EPYC).", "rev-vdW-DF2 single point on a slab in our DFT code, with a search for lower electronic states, 3 runs (72 to 74 atoms): 23 to 330 s each on 16 vCPUs (AMD EPYC).", "r²SCAN+rVV10 single point on a slab in our DFT code, with a search for lower electronic states, 2 runs (72 to 74 atoms): 119 to 269 s each on 16 vCPUs (AMD EPYC, Intel Xeon).", "optB88-vdW single point on a slab in our DFT code, with a search for lower electronic states, 2 runs (72 to 74 atoms): 31 to 44 s each on 16 vCPUs (AMD EPYC).", "RPBE single point on a slab in our DFT code, with a search for lower electronic states, 2 runs (72 to 74 atoms): 31 to 40 s each on 16 vCPUs (AMD EPYC).", "searches for saddles and their ends with a learned potential, and not DFT (74 atoms): 8 s on one shared H100.", "rev-vdW-DF2 force constants of an adsorbate by finite differences in our DFT code (74 atoms): 153 s on 16 vCPUs (AMD EPYC)."]}